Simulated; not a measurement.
{"formula": "MgSiO3", "space_group": "R-3", "property": "relaxed structure and ground state", "method": {"name": "MS2", "program": "VASP 6.6.1", "in_general": "The crystal is relaxed with density functional theory in VASP, a plane-wave PAW code, using MS2, a meta-GGA functional, with spin. DFT starts from a learned potential's guess (PET-MAD or PET-OMat) where that lies near the starting structure, and from the starting structure too where the guess goes far. A few collinear magnetic orders are tried wherever a moment survives, and the relaxation keeps the starting symmetry unless such an order lowers it. All this is at 0 K, for perfectly ordered crystals, without zero-point energy, spin–orbit coupling, a Hubbard U or long-range dispersion forces. VASP gives the energies, forces and stresses, and our own optimiser moves the atoms and the cell, with the stress corrected for the finite cutoff. In our tests, runs on one structure settled in states up to 0.17 eV per atom apart, and volumes were up to 8% too small."}, "values": {"volume_Å3_per_atom": 8.75, "density_g_per_cm3": 3.81, "formation_energy_eV_per_atom": -2.803, "band_gap_eV": 6.72, "least_direct_gap_eV": 6.83, "magnetic_order": "none"}, "structure": {"cell": {"a": 4.731, "c": 13.539}, "sites": [["Mg", "6c", 0, 0, 0.1401], ["Si", "6c", 0, 0, 0.3422], ["O", "18f", 0.0117, 0.3812, 0.9262]], "relaxed_in": "MS2", "starting_structure": "a calculated one from the Materials Project", "before_relaxation": {"space_group": "R-3", "cell": {"a": 4.787, "c": 13.729}, "sites": [["Mg", "6c", 0, 0, 0.1396], ["Si", "6c", 0, 0, 0.3421], ["O", "18f", 0.0114, 0.3815, 0.9265]]}}, "notes_on_the_results": {"notes": ["Relaxed MgSiO₃: space group R-3, 10 atoms in the primitive cell, 8.75 Å³ per atom, 3.81 g/cm³", "Neighbours: Mg has 6 O (3 at 1.99 and 3 at 2.17 Å) [MgO₆ octahedron, angles 70 to 101°]. Si has 6 O (3 at 1.77 and 3 at 1.83 Å) [SiO₆ octahedron, angles 81 to 97°]. O has 2 Si at 1.77 and 1.83 Å and 2 Mg at 1.99 and 2.17 Å. The shortest Mg–Si distance is 2.74 Å, Si–Si 2.74 Å and Mg–Mg 2.82 Å.", "Formation energy: −2.803 eV per atom, from hcp Mg (space group P6_3/mmc), Si (space group Fd-3m) and O₂ molecules.", "Magnetism: no moments survive from a start with parallel spins.", "Band gap (MS2): 6.72 eV, indirect, from a point near k = (0.12, 0.15, 0.06) to Γ. The least direct gap is 6.83 eV, at Γ. Here k is in the reciprocal axes of the conventional cell."]}, "run_times": {"this_calculation": ["VASP, MS2 single point, 2 runs (10 atoms): 60 s (4×4×4 k-mesh, spin-polarised, light settings) and 1.7 min (245 k-points) on 4 vCPUs (AMD EPYC).", "The learned potential PET-OMat, finite-difference Hessian to precondition DFT's relaxation (10 atoms): 9 s on 4 vCPUs (Intel Xeon).", "VASP, MS2 relaxation (10 atoms, 4×4×4 k-mesh, 3 steps): 1.8 min on 4 vCPUs (AMD EPYC).", "VASP, MS2 single point with band energies (10 atoms, 100 k-points, bands at 190 k-points): 6.2 min on 4 vCPUs (AMD EPYC).", "Together these used 43 vCPU-minutes."]}}